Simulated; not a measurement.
{"formula": "TaNi3", "space_group": "I4/mmm", "property": "lattice thermal conductivity", "of": {"temperature_K": 300}, "method": {"name": "the phonons' Boltzmann equation with three-phonon, four-phonon and isotope scattering but none by electrons, and wave-like tunnelling between branches, on forces from r²SCAN", "program": "The DFT code, phono3py 4.13 and FourPhonon 1.3, with our own scripts for the force constants", "known_error": "In our test on six metals, against the lattice's part in published calculations that have the electrons' scattering, three came within 15% and three were about 2 to 4 times too high, and four carbides and nitrides that we checked for their high values were 4 to 9 times too high."}, "notes": ["The conductivity is a mean over directions, for the perfect lattice as it is at 0 K, whether or not that survives to this temperature.", "The force constants were fitted to the forces in 96 randomly displaced supercells, without the long-range forces of Born charges, which need a gap.", "In r²SCAN the crystal has no gap, or one of under 0.1 eV. Heat that electrons carry, which is most of a good metal's, is left out, and so is their scattering of phonons. In our test, InAs, InSb and black phosphorus, whose calculated gaps are under 0.1 eV, came within 13% of their measured conductivities. Cu, TiC and θ-TaN came within 15% of the lattice's part in published calculations that have that scattering, but W was 4 times as high. Al was about 2 to 3.5 times as high as published even without it.", "The strongest bonds set the cubic forces' share, which says little of a loosely held atom.", "The carriers' medians are weighted by the heat that each mode carries, and that of the free path needn't be the product of the other two. These medians follow whichever modes still carry the heat, so more scattering can raise them.", "Branches are counted from the lowest at each wavevector.", "The phonons' mesh has 4,046 wavevectors, and a listed mode's share of the heat is that of all its equivalent wavevectors together. The modes nearest Γ also stand for the longer waves that the mesh misses, so their shares, and those of the lowest frequencies, depend on the mesh.", "Tunnelling between branches is in the conductivity, and is left out of the shares of the heat and of the medians. Tunnelling isn't calculated again for any figure in grains, with one isotope or without four-phonon scattering.", "The grains' walls are taken to scatter every phonon.", "The heat capacity and the diffusivity too are the vibrations' alone.", "The supercells' electrons are smeared by 0.2 eV, which weakens any anomaly that comes from the Fermi surface.", "Wavevectors q are in the reciprocal axes of the conventional cell.", "The values leave out spin–orbit coupling."], "values": {"conductivity_W_per_m_K": 15, "conductivity_by_axis_W_per_m_K": {"a": 15, "b": 15, "c": 13}, "isotopically_pure_conductivity_W_per_m_K": 16, "conductivity_in_100_nm_grains_W_per_m_K": 10, "lattice_thermal_diffusivity_mm2_per_s": 4.6, "isochoric_heat_capacity_MJ_per_m3_K": 3.21, "heat_carriers": {"median_free_path_nm": 25, "median_speed_km_per_s": 2.6, "median_lifetime_ps": 10, "percent_of_heat_capacity_that_carries_half_the_heat": 2.9}, "frequency_below_which_heat_is_carried_cm-1": {"50%": 101, "90%": 195}, "percent_of_heat_by_frequency_cm-1": {"0 to 25": 4, "25 to 50": 17, "50 to 75": 10, "75 to 100": 18, "100 to 125": 21, "125 to 150": 11, "150 to 175": 3, "175 to 200": 7, "200 to 225": 5, "over 225": 3}, "percent_of_heat_by_branch": {"1": 21, "2": 22, "3": 39, "4": 1, "5": 3, "6": 4, "7 to 12": 10}, "modes_that_carry_the_most_heat": [{"branch": 3, "at": "q = (1/17, 0, 0)", "equivalent_wavevectors": 4, "frequency_cm-1": 28, "speed_km_per_s": 5.1, "lifetime_ps": 190, "percent_of_heat": 5.0}, {"branch": 3, "at": "q = (0, 0, 1/7)", "equivalent_wavevectors": 2, "frequency_cm-1": 35, "speed_km_per_s": 5.3, "lifetime_ps": 110, "percent_of_heat": 1.9}, {"branch": 3, "at": "q = (1/17, 0, 1/7)", "equivalent_wavevectors": 8, "frequency_cm-1": 47, "speed_km_per_s": 5.5, "lifetime_ps": 26, "percent_of_heat": 1.5}, {"branch": 3, "at": "q = (2/17, 1/17, 1/7)", "equivalent_wavevectors": 16, "frequency_cm-1": 76, "speed_km_per_s": 5.3, "lifetime_ps": 14, "percent_of_heat": 1.1}, {"branch": 1, "at": "q = (1/17, 0, 1/7)", "equivalent_wavevectors": 8, "frequency_cm-1": 22, "speed_km_per_s": 2.6, "lifetime_ps": 78, "percent_of_heat": 1.1}, {"branch": 3, "at": "q = (1/17, 1/17, 0)", "equivalent_wavevectors": 4, "frequency_cm-1": 44, "speed_km_per_s": 5.6, "lifetime_ps": 37, "percent_of_heat": 1.0}, {"branch": 3, "at": "q = (3/17, 1/17, 1/7)", "equivalent_wavevectors": 16, "frequency_cm-1": 97, "speed_km_per_s": 4.8, "lifetime_ps": 16, "percent_of_heat": 1.0}, {"branch": 3, "at": "q = (1/17, 1/17, 1/7)", "equivalent_wavevectors": 8, "frequency_cm-1": 57, "speed_km_per_s": 5.5, "lifetime_ps": 18, "percent_of_heat": 0.9}], "heat_capacity_weighted_anharmonic_linewidth_percent_of_frequency": 0.56, "cubic_forces_at_classical_thermal_displacements_percent_of_harmonic": 13, "four_phonon_percent_of_heat_carrying_phonons_scattering": 6, "tunnelling_percent_of_conductivity": 1}, "structure": {"cell": {"a": 3.599, "c": 7.416}, "sites": [["Ta", "2a", 0, 0, 0], ["Ni", "2b", 0, 0, 0.5], ["Ni", "4d", 0, 0.5, 0.25]], "relaxed_in": "r²SCAN", "starting_structure": "a measured one from the Crystallography Open Database"}, "ground_state": {"method": "r²SCAN", "program": "dft", "energy_above_hull_meV_per_atom": 0, "magnetic_order": "none"}, "notes_on_the_results": {"notes": ["The conductivity would be 7% higher without four-phonon scattering, and 2% lower in the relaxation-time approximation.", "Our own correction for the longest sound waves, which phono3py's mesh samples poorly, gives 6% of the conductivity.", "A separate calculation of its harmonic spectrum, by frozen waves, found no imaginary mode at its own wavevectors."]}, "run_times": {"this_property": ["Drawing of randomly displaced supercells: 1 s on 4 vCPUs (AMD EPYC).", "r²SCAN single point, 90 runs: from 12 s (16 atoms, 108 k-points) to 5.2 min (32 atoms, 160 k-points) on 16 vCPUs, summing to 78 min.", "r²SCAN single point, 10 runs (16 atoms): from 25 s (80 k-points) to 38 s (96 k-points) on 4 vCPUs (AMD EPYC), summing to 6.0 min.", "phono3py and FourPhonon, phonon Boltzmann transport with three-phonon scattering and randomly sampled four-phonon processes, after a fit of force constants to given forces (4 atoms, 4,046 three-phonon q-points): 4.5 min on 16 vCPUs (AMD EPYC).", "Together these used 22 vCPU-hours."]}}